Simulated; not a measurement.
{"formula": "Sr4Nb2O9", "space_group": "P1", "property": "electric field gradients and quadrupole couplings", "method": {"name": "r²SCAN", "program": "dft", "known_error": "In our tests on 74 crystals, 83 quadrupole couplings of various elements lay typically 10% from the measured ones, and within 25% four times in five, though small ones can be far off."}, "notes": ["The gradients are for atoms at rest. Vzz is the tensor's principal value of largest size. A coupling is the size of eQVzz/h, for the isotope's tabulated quadrupole moment Q (Stone, IAEA, INDC(NDS)-0833, 2021). A site's number counts its element's sites in the structure's order.", "The remaining notes are on the crystal's structure and ground state.", "In a wide-gap oxide of Ti, V, Nb, Ta, Mo or W, the gap in r²SCAN is typically 0 to 15% below the measured edge of absorption, by our tests."], "caution": "Some of these results are doubtful; see the notes after them.", "values": {"sites": {"Sr1": {"Vzz_1e21_V_per_m2": 9.11, "asymmetry": 0.13, "isotope": "87Sr", "quadrupole_coupling_size_MHz": 67.2, "highest_NQR_line_MHz": 11.2}, "Sr2": {"Vzz_1e21_V_per_m2": -10.2, "asymmetry": 0.68, "isotope": "87Sr", "quadrupole_coupling_size_MHz": 75.2, "highest_NQR_line_MHz": 12.0}, "Sr3": {"Vzz_1e21_V_per_m2": -4.62, "asymmetry": 0.84, "isotope": "87Sr", "quadrupole_coupling_size_MHz": 34.1, "highest_NQR_line_MHz": 5.34}, "Sr4": {"Vzz_1e21_V_per_m2": 6.5, "asymmetry": 0.77, "isotope": "87Sr", "quadrupole_coupling_size_MHz": 48.0, "highest_NQR_line_MHz": 7.6}, "Sr5": {"Vzz_1e21_V_per_m2": 9.81, "asymmetry": 0.34, "isotope": "87Sr", "quadrupole_coupling_size_MHz": 72.4, "highest_NQR_line_MHz": 12.0}, "Sr6": {"Vzz_1e21_V_per_m2": -2.28, "asymmetry": 0.33, "isotope": "87Sr", "quadrupole_coupling_size_MHz": 16.8, "highest_NQR_line_MHz": 2.78}, "Sr7": {"Vzz_1e21_V_per_m2": 5.56, "asymmetry": 0.15, "isotope": "87Sr", "quadrupole_coupling_size_MHz": 41.0, "highest_NQR_line_MHz": 6.82}, "Sr8": {"Vzz_1e21_V_per_m2": 2.7, "asymmetry": 0.42, "isotope": "87Sr", "quadrupole_coupling_size_MHz": 19.9, "highest_NQR_line_MHz": 3.27}, "Nb1": {"Vzz_1e21_V_per_m2": -10.8, "asymmetry": 0.51, "Vzz_axis": "at 82° to its shortest bond (to O)", "isotope": "93Nb", "quadrupole_coupling_size_MHz": 83.4, "highest_NQR_line_MHz": 13.6}, "Nb2": {"Vzz_1e21_V_per_m2": -4.78, "asymmetry": 0.5, "Vzz_axis": "at 29° to its shortest bond (to O)", "isotope": "93Nb", "quadrupole_coupling_size_MHz": 37.0, "highest_NQR_line_MHz": 6.03}, "Nb3": {"Vzz_1e21_V_per_m2": -7.79, "asymmetry": 0.38, "Vzz_axis": "at 56° to its shortest bond (to O)", "isotope": "93Nb", "quadrupole_coupling_size_MHz": 60.3, "highest_NQR_line_MHz": 9.93}, "Nb4": {"Vzz_1e21_V_per_m2": -17.6, "asymmetry": 0.29, "Vzz_axis": "at 88° to its shortest bond (to O)", "isotope": "93Nb", "quadrupole_coupling_size_MHz": 136, "highest_NQR_line_MHz": 22.6}, "O1": {"Vzz_1e21_V_per_m2": 0.9, "asymmetry": 0.52, "isotope": "17O", "quadrupole_coupling_size_MHz": 0.557, "highest_NQR_line_MHz": 0.16}, "O2": {"Vzz_1e21_V_per_m2": -0.88, "asymmetry": 0.77, "isotope": "17O", "quadrupole_coupling_size_MHz": 0.544, "highest_NQR_line_MHz": 0.149}, "O3": {"Vzz_1e21_V_per_m2": 0.91, "asymmetry": 0.55, "isotope": "17O", "quadrupole_coupling_size_MHz": 0.564, "highest_NQR_line_MHz": 0.161}, "O4": {"Vzz_1e21_V_per_m2": 0.54, "asymmetry": 0.92, "isotope": "17O", "quadrupole_coupling_size_MHz": 0.334, "highest_NQR_line_MHz": 0.09}, "O5": {"Vzz_1e21_V_per_m2": 1.17, "asymmetry": 0.46, "isotope": "17O", "quadrupole_coupling_size_MHz": 0.723, "highest_NQR_line_MHz": 0.209}, "O6": {"Vzz_1e21_V_per_m2": 1.78, "asymmetry": 0.95, "isotope": "17O", "quadrupole_coupling_size_MHz": 1.1, "highest_NQR_line_MHz": 0.293}, "O7": {"Vzz_1e21_V_per_m2": -1.28, "asymmetry": 0.65, "isotope": "17O", "quadrupole_coupling_size_MHz": 0.79, "highest_NQR_line_MHz": 0.221}, "O8": {"Vzz_1e21_V_per_m2": -2.52, "asymmetry": 0.54, "isotope": "17O", "quadrupole_coupling_size_MHz": 1.56, "highest_NQR_line_MHz": 0.446}, "O9": {"Vzz_1e21_V_per_m2": -2.3, "asymmetry": 0.27, "isotope": "17O", "quadrupole_coupling_size_MHz": 1.42, "highest_NQR_line_MHz": 0.421}, "O10": {"Vzz_1e21_V_per_m2": -1.59, "asymmetry": 1.0, "isotope": "17O", "quadrupole_coupling_size_MHz": 0.986, "highest_NQR_line_MHz": 0.261}, "O11": {"Vzz_1e21_V_per_m2": 1.89, "asymmetry": 0.87, "isotope": "17O", "quadrupole_coupling_size_MHz": 1.17, "highest_NQR_line_MHz": 0.316}, "O12": {"Vzz_1e21_V_per_m2": -1.11, "asymmetry": 0.5, "isotope": "17O", "quadrupole_coupling_size_MHz": 0.687, "highest_NQR_line_MHz": 0.197}, "O13": {"Vzz_1e21_V_per_m2": -2.9, "asymmetry": 0.49, "isotope": "17O", "quadrupole_coupling_size_MHz": 1.8, "highest_NQR_line_MHz": 0.516}, "O14": {"Vzz_1e21_V_per_m2": -1.54, "asymmetry": 0.89, "isotope": "17O", "quadrupole_coupling_size_MHz": 0.955, "highest_NQR_line_MHz": 0.257}, "O15": {"Vzz_1e21_V_per_m2": -1.06, "asymmetry": 0.71, "isotope": "17O", "quadrupole_coupling_size_MHz": 0.653, "highest_NQR_line_MHz": 0.181}, "O16": {"Vzz_1e21_V_per_m2": 0.95, "asymmetry": 0.77, "isotope": "17O", "quadrupole_coupling_size_MHz": 0.587, "highest_NQR_line_MHz": 0.161}, "O17": {"Vzz_1e21_V_per_m2": 1.52, "asymmetry": 0.22, "isotope": "17O", "quadrupole_coupling_size_MHz": 0.943, "highest_NQR_line_MHz": 0.28}, "O18": {"Vzz_1e21_V_per_m2": 2.5, "asymmetry": 0.38, "isotope": "17O", "quadrupole_coupling_size_MHz": 1.55, "highest_NQR_line_MHz": 0.453}}}, "structure": {"cell": {"a": 5.977, "b": 6.058, "c": 15.196, "alpha": 94.51, "beta": 93.47, "gamma": 117.42}, "sites": [["Sr", "1a", 0, 0, 0], ["Sr", "1a", -0.0051, 0.0394, 0.5217], ["Sr", "1a", 0.2112, 0.5609, 0.7383], ["Sr", "1a", 0.3313, 0.6121, 0.1759], ["Sr", "1a", 0.6115, 0.3361, 0.8935], ["Sr", "1a", 0.6446, 0.2631, 0.1214], ["Sr", "1a", 0.7285, 0.3522, 0.371], ["Sr", "1a", 0.8878, 0.9057, 0.7697], ["Nb", "1a", 0.0441, -0.0316, 0.2615], ["Nb", "1a", 0.2585, 0.5906, 0.9561], ["Nb", "1a", 0.3401, 0.711, 0.4508], ["Nb", "1a", 0.5269, 0.1444, 0.6616], ["O", "1a", -0.0167, 0.1461, 0.1767], ["O", "1a", -0.0676, 0.3776, 0.011], ["O", "1a", -0.0006, 0.1155, 0.3638], ["O", "1a", 0.0607, 0.6934, 0.8742], ["O", "1a", 0.0921, 0.4877, 0.5076], ["O", "1a", 0.1665, 0.6853, 0.3416], ["O", "1a", 0.1566, 0.2788, 0.8658], ["O", "1a", 0.176, 0.9099, 0.6453], ["O", "1a", 0.3897, 0.0661, 0.2485], ["O", "1a", 0.3318, 0.858, 0.0517], ["O", "1a", 0.47, 0.0434, 0.5088], ["O", "1a", 0.4084, 0.4232, 0.0374], ["O", "1a", 0.5412, 0.0208, 0.7686], ["O", "1a", 0.5601, 0.4585, 0.6984], ["O", "1a", 0.5762, 0.7403, 0.9034], ["O", "1a", 0.6138, 0.6477, 0.447], ["O", "1a", 0.7682, 0.6444, 0.2291], ["O", "1a", 0.8542, 0.1709, 0.6493]], "relaxed_in": "r²SCAN", "starting_structure": "a calculated one from the Materials Project"}, "ground_state": {"method": "r²SCAN", "program": "dft", "energy_above_hull_meV_per_atom": 87, "magnetic_order": "none"}, "notes_on_the_results": {"notes": ["By Löwdin's projections, Nb1's d orbitals hold 3.18 electrons, and dxy + dx²−y² − (dxz + dyz)/2 − dz² is −0.05, with z along the axis of Vzz; Nb3's d orbitals hold 3.23 electrons, and dxy + dx²−y² − (dxz + dyz)/2 − dz² is −0.08, with z along the axis of Vzz; Nb4's d orbitals hold 3.16 electrons, and dxy + dx²−y² − (dxz + dyz)/2 − dz² is −0.06, with z along the axis of Vzz. These counts move charge from anions to cations, so they compare only between sites with like neighbours, and to about 0.03 electron. A positive imbalance makes Vzz more positive, but uneven p orbitals, which aren't counted, often outweigh it.", "Where the asymmetry is near 1, Vzz's sign and axis say little.", "The remaining notes are on the crystal's structure and ground state.", "The crystal's relaxation moved far from the starting structure.", "The crystal lies 87 meV per atom above another structure of this formula, one from the Materials Project in space group P6_3/m."]}, "run_times": {"this_property": ["r²SCAN single point with electric field gradients (30 atoms, 96 k-points): 34 s on 16 vCPUs (AMD EPYC).", "r²SCAN single point (30 atoms, 96 k-points): 64 s on 16 vCPUs (AMD EPYC).", "Together these used 26 vCPU-minutes."]}}